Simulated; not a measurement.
{"series": "C adatoms on metals' bcc (211) faces", "what_changes": "the substrate's metal", "about": "These values are gathered from the members' own records, and the series may have further members that aren't given here. A pair of members is compared in the methods that have both. The methods disagree on it if two put it in opposite orders, each by more than any stated margin, and it's otherwise too close to tell if one is within that margin. Signs are counted likewise. A percentage is null where the mean size is within the margin. Agreement between methods doesn't show that they're right.", "quantities": [{"quantity": "barrier for hopping, in the easiest direction, in eV", "methods_and_checks": ["Plane-wave PAW in the DFT code. Sites and paths were searched on a learned potential that was corrected to each member's first method, and were converged in every semilocal one, while any hybrid's values are single points. A barrier for hopping is the highest saddle on the lowest route that was found from the adatom's lowest site to a copy of it, less that site's energy. On flat faces, mostly of metals, r²SCAN+rVV10's barriers have a median error of 26% against 87 measurements, which misses our mark of 20%."], "members": [{"member": "Mo(211)", "note": "Its own record lists a doubt.", "r²SCAN+rVV10": 1.02, "PBEsol": 1.077, "RPBE": 0.889}, {"member": "W(211)", "note": "Its own record lists a doubt.", "PBEsol": 0.934, "r²SCAN+rVV10": 0.81, "RPBE": 0.67}], "agreement": {"margin": 0.02, "all methods": {"on_each_member's_sign": {"agree": 2, "disagree": 0}, "on_each_pair's_order": {"agree": 1, "disagree": 0}}, "PBEsol against r²SCAN+rVV10": {"on_each_member's_sign": {"agree": 2, "disagree": 0}, "on_each_pair's_order": {"agree": 1, "disagree": 0}, "mean_difference": 0.0905, "mean_absolute_difference_as_percent_of_the_mean_size": 9.9, "mean_absolute_difference_in_changes_between_members_as_percent_of_their_mean_size": 31.9}, "RPBE against r²SCAN+rVV10": {"on_each_member's_sign": {"agree": 2, "disagree": 0}, "on_each_pair's_order": {"agree": 1, "disagree": 0}, "mean_difference": -0.136, "mean_absolute_difference_as_percent_of_the_mean_size": 14.8, "mean_absolute_difference_in_changes_between_members_as_percent_of_their_mean_size": 4.3}}}, {"quantity": "barrier for hopping, in any other direction, in eV", "methods_and_checks": ["Plane-wave PAW in the DFT code. Sites and paths were searched on a learned potential that was corrected to each member's first method, and were converged in every semilocal one, while any hybrid's values are single points. A barrier for hopping is the highest saddle on the lowest route that was found from the adatom's lowest site to a copy of it, less that site's energy. On flat faces, mostly of metals, r²SCAN+rVV10's barriers have a median error of 26% against 87 measurements, which misses our mark of 20%."], "members": [{"member": "Mo(211)", "note": "Its own record lists a doubt.", "r²SCAN+rVV10": 1.024, "PBEsol": 1.144, "RPBE": 0.95}, {"member": "W(211)", "note": "Its own record lists a doubt.", "PBEsol": 1.09, "r²SCAN+rVV10": 1.03, "RPBE": 0.93}], "agreement": {"margin": 0.02, "all methods": {"on_each_member's_sign": {"agree": 2, "disagree": 0}, "on_each_pair's_order": {"agree": 0, "disagree": 0, "too_close_to_tell": 1}}, "PBEsol against r²SCAN+rVV10": {"on_each_member's_sign": {"agree": 2, "disagree": 0}, "on_each_pair's_order": {"agree": 0, "disagree": 0, "too_close_to_tell": 1}, "mean_difference": 0.09, "mean_absolute_difference_as_percent_of_the_mean_size": 8.8, "mean_absolute_difference_in_changes_between_members_as_percent_of_their_mean_size": null}, "RPBE against r²SCAN+rVV10": {"on_each_member's_sign": {"agree": 2, "disagree": 0}, "on_each_pair's_order": {"agree": 0, "disagree": 0, "too_close_to_tell": 1}, "mean_difference": -0.087, "mean_absolute_difference_as_percent_of_the_mean_size": 8.5, "mean_absolute_difference_in_changes_between_members_as_percent_of_their_mean_size": null}}}, {"quantity": "adsorption energy, in eV", "methods_and_checks": ["Plane-wave PAW in the DFT code. Sites and paths were searched on a learned potential that was corrected to each member's first method, and were converged in every semilocal one, while any hybrid's values are single points. An adsorption energy is from the clean slab and the free atom, and is negative where the atom binds. Against 26 measured adsorption energies of metal atoms, nearly all on metals, r²SCAN+rVV10's median error is 26% (0.53 eV; always guessing the measured median gives 15%), and it binds too strongly in 21. That misses our mark of 10%."], "members": [{"member": "Mo(211)", "note": "Its own record lists a doubt.", "r²SCAN+rVV10": -7.509, "PBEsol": -8.107, "RPBE": -7.13}, {"member": "W(211)", "note": "Its own record lists a doubt.", "PBEsol": -8.156, "r²SCAN+rVV10": -7.576, "RPBE": -7.166}], "agreement": {"margin": 0.02, "all methods": {"on_each_member's_sign": {"agree": 2, "disagree": 0}, "on_each_pair's_order": {"agree": 1, "disagree": 0}}, "PBEsol against r²SCAN+rVV10": {"on_each_member's_sign": {"agree": 2, "disagree": 0}, "on_each_pair's_order": {"agree": 1, "disagree": 0}, "mean_difference": -0.589, "mean_absolute_difference_as_percent_of_the_mean_size": 7.8, "mean_absolute_difference_in_changes_between_members_as_percent_of_their_mean_size": 26.9}, "RPBE against r²SCAN+rVV10": {"on_each_member's_sign": {"agree": 2, "disagree": 0}, "on_each_pair's_order": {"agree": 1, "disagree": 0}, "mean_difference": 0.394, "mean_absolute_difference_as_percent_of_the_mean_size": 5.2, "mean_absolute_difference_in_changes_between_members_as_percent_of_their_mean_size": 46.3}}}]}